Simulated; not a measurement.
{"title": "The residual resistivity of TaC (rock salt) with Ti on sites of Ta, 12.0 for each 100 of all its sites, which is 24% of its Ta sites", "composition, at.%": {"Ta": 38.0, "C": 50.0, "Ti": 12.0}, "the perfect crystal": "TaC (rock salt), Fm-3m (225)", "series": ["The residual resistivity of TaC (rock salt) with Ti on sites of Ta", "The residual resistivity of TaC (rock salt) with defects, about 12 for each 100 of all the crystal's sites", "The residual resistivity of carbides with Ti on sites of the other element, about 12 for each 100 of all the crystal's sites"], "method": "The Kubo–Greenwood formula, summed by our own script on the levels and velocities of plane-wave PAW DFT in VASP 6.6.1, in r²SCAN, PBEsol and LDA, all on structures that PBEsol relaxed at 520 eV on 2×2×2 k-points. Each method has one self-consistent run on each cell, on 8 other inequivalent k-points, at 400 eV, with a Gaussian smearing of 0.1 eV and the PBE PAW datasets C, Ti_pv and Ta. The runs have no spin, and no moments were tried. A periodic cell conducts perfectly by itself, so each one's conductivity, as a mean over directions, was summed with an added scattering rate η of 0.1 to 0.5 eV (a Lorentzian's half width), and fitted to 1/(ρ + aη) + cη. The result is the cells' mean ρ, and the extrapolation is our own. The atoms are at rest, so it leaves out phonons, as well as grain boundaries, surfaces, spin–orbit coupling and localisation beyond the cell.", "structures found by": "Three supercells of different shapes each had 104 Ta and 104 C sites. In each, 25 random Ta atoms were replaced by Ti. Each cell was shaken and relaxed on the learned potential PET-MAD, and PBEsol then relaxed its atoms and its cell. The disorder is frozen in, and wasn't annealed. We didn't calculate whether the crystal would hold so much, or would hold it in this form, so a real film may instead have other defects, clusters or a second phase.", "our tests": "We compared about 680 of our results with about 3 defects for each 100 sites, in PBEsol, with the dilute limit by another method and program, which they needn't match exactly. In hosts with ample carriers, about 530 defects with no spin gave a median of 0.99 times that limit, with four fifths between 0.78 and 1.22 times, and all between 0.3 and 2.5. Another 70 weak scatterers, whose limit is under 5 µΩ·cm, gave 0.8 to 2.3 times, and 34 that were run with spin 0.2 to 1.9. In semimetals and other hosts with few carriers, 46 gave 0.1 to 3.3 times. That leaves out the cases that we call unresolved and ten whose guests lay in another place, and no larger amount was compared. The functionals share these errors, so their spread is no bound on them.", "lab check": "This method narrowly passed its lab check on crystals. r²SCAN (or PBEsol, for three with moments) was off by a factor of 1.32 on average, where our limit for passing is 1.35, against the measured residual resistivities of 21 crystals with 2 to 26% of vacancies or solutes. It gave 0.6 to 1.3 times the measured value, but 3.5 times for one nitride whose perfect crystal is unstable. It put in the right order all ten pairs that differ only in amount, and whose measured values differ by over 20%. None had interstitials or exchanged atoms, and none was of NiAl, TiN, Ru, Mo, Rh or Ir.", "doubts": ["Some of these results are doubtful; see the notes after them."], "results": {"r²SCAN": {"the residual resistivity, in µΩ·cm": 4.1, "the same from each cell alone, µΩ·cm": [4.0, 3.4, 4.8], "the same from η of 0.2 to 0.6 eV, µΩ·cm": 4.7, "the same for the perfect crystal, which should give zero, µΩ·cm": 0.1, "states at the Fermi level, per eV and atom": 0.28, "the perfect crystal's states there": 0.31}, "PBEsol": {"the residual resistivity, in µΩ·cm": 3.8, "the same from each cell alone, µΩ·cm": [4.2, 3.4, 3.8], "the same from η of 0.2 to 0.6 eV, µΩ·cm": 4.4, "the same for the perfect crystal, which should give zero, µΩ·cm": 0.1, "states at the Fermi level, per eV and atom": 0.28, "the perfect crystal's states there": 0.32}, "LDA": {"the residual resistivity, in µΩ·cm": 3.7, "the same from each cell alone, µΩ·cm": [4.3, 3.4, 3.6], "the same from η of 0.2 to 0.6 eV, µΩ·cm": 4.4, "the same for the perfect crystal, which should give zero, µΩ·cm": 0.1, "states at the Fermi level, per eV and atom": 0.28, "the perfect crystal's states there": 0.32}}, "the methods' range, as % of their mean": 10, "the resistivity over the number of defects for each 100 of all the sites, µΩ·cm": {"r²SCAN": 0.34, "PBEsol": 0.32, "LDA": 0.31}, "each element's rough share of the states at the Fermi level within the atoms' spheres, in r²SCAN, %": {"Ta": 61, "C": 16, "Ti": 22}, "the relaxed cells, in PBEsol": {"density, g/cm³": 12.4, "the perfect crystal's density, g/cm³": 14.6, "swelling over the perfect crystal with as many sites, % by volume (unsure by 0.5 points or more)": -2.0, "the largest principal strain of any cell against the perfect crystal, at equal volumes, % (unsure by up to 2 points)": 0.1, "rms move of the atoms from their sites, Å": 0.02, "shortest and typical distance from an atom of the first element to the nearest of the second, Å": {"Ti–Ti": [3.06, 3.08], "Ti–Ta": [3.06, 3.08], "Ti–C": [2.15, 2.17], "Ta–Ta": [3.07, 3.1], "Ta–C": [2.16, 2.19], "C–C": [3.06, 3.09]}}, "the first cell": {"vectors, Å": [[6.616, -8.823, 6.613], [-11.034, -6.622, 0.002], [4.416, -6.621, -11.031]], "atoms, Å": [["C", -2.23, -17.66, -4.43], ["C", -2.2, -8.82, -8.82], ["C", 6.61, -15.42, -2.23], ["C", 8.8, -13.24, -2.23], ["C", 0.0, -17.65, -2.21], ["C", 2.19, -11.01, -6.61], ["C", 4.4, -8.83, -6.62], ["C", -4.41, -13.23, -6.62], ["C", -0.02, -15.44, -4.41], ["C", 2.23, -13.24, -4.39], ["C", 4.43, -11.05, -4.42], ["C", -4.4, -15.47, -4.42], ["C", 2.21, -15.43, -2.19], ["C", 4.41, -13.24, -2.21], ["C", 6.62, -11.06, -2.23], ["C", -2.21, -15.45, -2.23], ["C", -4.41, -8.82, -6.62], ["C", 4.4, -15.43, 0.01], ["C", 6.6, -13.24, -0.03], ["C", -2.21, -17.66, 0.0], ["C", -2.21, -11.03, -6.6], ["C", 0.01, -8.84, -6.62], ["C", 2.2, -6.64, -6.61], ["C", -6.6, -11.04, -6.62], ["C", -2.21, -13.24, -4.42], ["C", -0.02, -11.03, -4.43], ["C", 2.21, -8.82, -4.43], ["C", 4.4, -6.62, -4.41], ["C", -4.39, -11.03, -4.43], ["C", 0.02, -13.24, -2.19], ["C", 2.21, -11.06, -2.21], ["C", 4.41, -8.83, -2.21], ["C", -4.42, -13.24, -2.21], ["C", 0.02, -15.43, 0.0], ["C", 2.21, -13.26, -0.02], ["C", 4.41, -11.06, 0.0], ["C", -4.41, -15.45, -0.01], ["C", -4.39, -6.62, -4.43], ["C", 4.41, -13.26, 2.18], ["C", 6.62, -11.04, 2.22], ["C", -2.2, -15.45, 2.2], ["C", -2.21, -8.82, -4.42], ["C", -0.01, -6.62, -4.42], ["C", 2.21, -4.44, -4.42], ["C", -6.62, -8.83, -4.39], ["C", -2.21, -11.03, -2.23], ["C", 0.0, -8.83, -2.21], ["C", 2.2, -6.62, -2.23], ["C", -6.62, -11.01, -2.19], ["C", -2.18, -13.24, -0.01], ["C", 0.01, -11.06, 0.0], ["C", 2.21, -8.83, 0.0], ["C", 4.41, -6.59, 0.0], ["C", -4.44, -11.03, 0.0], ["C", 0.0, -13.25, 2.2], ["C", 2.21, -11.04, 2.22], ["C", 4.41, -8.82, 2.21], ["C", -4.42, -13.24, 2.21], ["C", -6.62, -6.62, -2.19], ["C", 2.18, -13.22, 4.4], ["C", 4.41, -11.03, 4.41], ["C", -4.42, -15.46, 4.41], ["C", -4.44, -8.82, -2.21], ["C", -2.21, -6.62, -2.24], ["C", 0.0, -4.39, -2.21], ["C", -8.82, -8.83, -2.19], ["C", -2.22, -8.83, -0.01], ["C", 0.0, -6.61, -0.01], ["C", 2.22, -4.39, 0.01], ["C", -6.64, -8.82, -0.02], ["C", -2.21, -11.03, 2.21], ["C", 0.0, -8.82, 2.21], ["C", 2.21, -6.6, 2.21], ["C", -6.64, -11.03, 2.21], ["C", -2.19, -13.24, 4.41], ["C", 0.02, -11.05, 4.42], ["C", 2.21, -8.84, 4.43], ["C", 4.41, -6.6, 4.43], ["C", -0.03, -17.65, -6.62], ["C", -6.62, -4.43, -0.01], ["C", 6.62, -17.63, -4.43], ["C", 8.8, -15.43, -4.42], ["C", -0.02, -19.86, -4.42], ["C", -4.44, -6.62, 0.0], ["C", -2.21, -4.41, 0.0], ["C", 0.01, -2.2, -0.01], ["C", -8.81, -6.64, 0.0], ["C", -4.42, -8.82, 2.21], ["C", -2.21, -6.61, 2.21], ["C", 0.02, -4.41, 2.21], ["C", -4.42, -15.46, -8.84], ["C", 2.2, -15.45, -6.61], ["C", 4.42, -13.23, -6.59], ["C", 6.64, -11.03, -6.62], ["C", -2.21, -15.46, -6.6], ["C", 2.2, -17.65, -4.41], ["C", 4.43, -15.42, -4.41], ["C", 6.62, -13.24, -4.4], ["C", -2.21, -13.25, -8.85], ["C", 0.0, -11.03, -8.81], ["C", 2.21, -8.82, -8.81], ["C", 4.41, -6.62, -8.83], ["C", -4.41, -11.04, -8.81], ["C", 0.0, -13.22, -6.62], ["Ti", 6.61, -15.42, -4.41], ["Ti", 8.8, -13.23, -4.41], ["Ti", -2.23, -17.66, -6.59], ["Ti", 4.43, -13.24, -4.4], ["Ti", 6.63, -11.05, -4.41], ["Ti", 6.62, -13.24, -2.24], ["Ti", 0.0, -11.02, -6.61], ["Ti", 2.2, -8.83, -6.61], ["Ti", -2.21, -15.47, -4.42], ["Ti", 2.21, -13.25, -2.2], ["Ti", 2.22, -15.4, -0.01], ["Ti", 4.41, -13.25, -0.01], ["Ti", -4.41, -11.04, -6.61], ["Ti", -2.2, -11.03, -4.44], ["Ti", 2.21, -6.63, -4.43], ["Ti", 0.02, -13.25, -0.02], ["Ti", -2.23, -6.61, -4.44], ["Ti", 0.01, -13.24, 4.42], ["Ti", 2.18, -11.03, 4.42], ["Ti", -6.63, -8.83, -2.18], ["Ti", 0.02, -2.21, -2.19], ["Ti", -6.65, -11.02, -0.01], ["Ti", 2.23, -4.4, 2.19], ["Ti", -8.81, -8.84, -0.01], ["Ti", -6.63, -6.63, -0.02], ["Ta", 6.63, -13.21, -6.59], ["Ta", 2.23, -19.86, -4.43], ["Ta", 4.44, -17.65, -4.43], ["Ta", -0.02, -13.23, -8.83], ["Ta", 2.19, -11.02, -8.81], ["Ta", 4.43, -8.84, -8.82], ["Ta", -0.04, -15.46, -6.61], ["Ta", 2.2, -13.23, -6.61], ["Ta", 4.42, -11.04, -6.6], ["Ta", -0.03, -17.66, -4.42], ["Ta", 2.21, -15.42, -4.4], ["Ta", 0.0, -19.86, -2.21], ["Ta", 2.21, -17.65, -2.19], ["Ta", 4.42, -15.4, -2.21], ["Ta", -4.4, -13.24, -8.83], ["Ta", -2.2, -11.04, -8.81], ["Ta", 0.0, -8.83, -8.81], ["Ta", 2.18, -6.61, -8.84], ["Ta", -4.39, -15.48, -6.6], ["Ta", -2.2, -13.22, -6.6], ["Ta", 4.4, -6.62, -6.61], ["Ta", -0.02, -13.23, -4.42], ["Ta", 2.2, -11.05, -4.42], ["Ta", 4.4, -8.83, -4.42], ["Ta", -2.23, -17.67, -2.24], ["Ta", 0.01, -15.42, -2.2], ["Ta", 4.42, -11.08, -2.23], ["Ta", 0.02, -17.65, -0.01], ["Ta", 6.61, -11.06, -0.02], ["Ta", -2.22, -8.84, -6.6], ["Ta", 0.0, -6.6, -6.61], ["Ta", 2.2, -4.42, -6.62], ["Ta", -4.39, -13.23, -4.43], ["Ta", 0.0, -8.83, -4.44], ["Ta", -4.41, -15.46, -2.24], ["Ta", -2.2, -13.24, -2.23], ["Ta", 0.0, -11.06, -2.21], ["Ta", 2.21, -8.82, -2.22], ["Ta", 4.4, -6.61, -2.21], ["Ta", -2.21, -15.44, -0.01], ["Ta", 2.21, -11.07, -0.02], ["Ta", 4.42, -8.83, -0.01], ["Ta", -2.21, -17.65, 2.22], ["Ta", 0.01, -15.44, 2.2], ["Ta", 2.2, -13.24, 2.2], ["Ta", 4.41, -11.05, 2.22], ["Ta", -6.63, -11.04, -4.41], ["Ta", -4.41, -8.83, -4.43], ["Ta", 0.0, -4.42, -4.41], ["Ta", -4.42, -11.02, -2.21], ["Ta", -2.2, -8.83, -2.24], ["Ta", 0.0, -6.62, -2.23], ["Ta", 2.21, -4.4, -2.2], ["Ta", -4.43, -13.23, 0.0], ["Ta", -2.19, -11.05, 0.0], ["Ta", 0.0, -8.83, 0.0], ["Ta", 2.21, -6.6, 0.01], ["Ta", -4.42, -15.46, 2.22], ["Ta", -2.19, -13.24, 2.21], ["Ta", 0.01, -11.06, 2.22], ["Ta", 2.21, -8.84, 2.21], ["Ta", 4.4, -6.58, 2.2], ["Ta", -2.19, -15.46, 4.43], ["Ta", 4.39, -8.83, 4.43], ["Ta", -4.44, -6.62, -2.21], ["Ta", -2.21, -4.41, -2.21], ["Ta", -4.45, -8.83, -0.01], ["Ta", -2.2, -6.61, 0.0], ["Ta", 0.02, -4.39, -0.01], ["Ta", -4.44, -11.03, 2.2], ["Ta", -2.21, -8.83, 2.21], ["Ta", 0.01, -6.6, 2.21], ["Ta", -4.45, -13.22, 4.42], ["Ta", -2.19, -11.04, 4.41], ["Ta", 0.02, -8.81, 4.43], ["Ta", -4.44, -4.42, -0.02], ["Ta", -2.23, -2.2, -0.02], ["Ta", 0.0, -0.01, -0.01], ["Ta", -6.65, -8.85, 2.18]]}, "notes_on_the_results": {"doubts": ["Spin–orbit coupling, which these values lack, could matter for so weak a scatterer, as the cells have 5d atoms. We haven't sized it here, but in our other runs it raised some such defects' resistivities in other hosts by half or more."]}, "run_times": ["relaxations with the learned potential PET-MAD, and not DFT, 4 runs (208 atoms): 25 to 41 s each on 4 vCPUs (AMD EPYC).", "PBEsol relaxation, in VASP, 4 runs (208 atoms): 468 to 2,021 s each on 32 vCPUs (AMD EPYC).", "r²SCAN single point with optical matrix elements, in VASP, 6 runs (208 atoms): 1,004 to 1,944 s each on 32 vCPUs (AMD EPYC, Intel Xeon).", "PBEsol single point with optical matrix elements, in VASP, 6 runs (208 atoms): 798 to 1,659 s each on 32 vCPUs (AMD EPYC).", "LDA single point with optical matrix elements, in VASP, 6 runs (208 atoms): 655 to 1,064 s each on 32 vCPUs (AMD EPYC, Intel Xeon)."]}